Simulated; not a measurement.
{"formula": "La3S4", "space_group": "I-43d", "property": "relaxed structure and ground state", "method": {"name": "optB88-vdW", "program": "VASP 6.6.1", "in_general": "The crystal is relaxed with density functional theory in VASP, a plane-wave PAW code, using optB88-vdW, a nonlocal van der Waals functional, with spin. DFT starts from a learned potential's guess (PET-MAD or PET-OMat) where that lies near the starting structure, and from the starting structure too where the guess goes far. A few collinear magnetic orders are tried wherever a moment survives, and the relaxation keeps the starting symmetry unless such an order lowers it. All this is at 0 K, for perfectly ordered crystals, without zero-point energy, spin–orbit coupling or a Hubbard U. VASP gives the energies, forces and stresses, and our own optimiser moves the atoms and the cell, with the stress corrected for the finite cutoff."}, "values": {"volume_Å3_per_atom": 23.86, "density_g_per_cm3": 5.42, "formation_energy_eV_per_atom": -2.349, "band_gap_eV": 0.0, "magnetic_order": "none"}, "structure": {"cell": {"a": 8.742}, "sites": [["La", "12a", 0.375, 0, 0.25], ["S", "16c", 0.075, 0.075, 0.075]], "relaxed_in": "optB88-vdW", "starting_structure": "a measured one from the Crystallography Open Database", "before_relaxation": {"space_group": "I-43d", "cell": {"a": 8.73}, "sites": [["La", "12a", 0.375, 0, 0.25], ["S", "16c", 0.075, 0.075, 0.075]]}}, "measured": ["Measured at an unlisted temperature: a = 8.730 Å (Bulletin de la Societe Chimique de France, page 30, 1969; COD 1539565). The relaxed volume is 0.4% larger. In the measured cell, the relaxed fractional coordinates put every atom within 0.01 Å of its measured place."], "notes_on_the_results": {"notes": ["Relaxed La₃S₄: space group I-43d, 14 atoms in the primitive cell, 23.86 Å³ per atom, 5.42 g/cm³", "Neighbours: La has 8 S (4 at 2.95 and 4 at 3.11 Å). S has 6 La (3 at 2.95 and 3 at 3.11 Å).", "Formation energy: −2.349 eV per atom, from double hcp La (space group P6_3/mmc) and orthorhombic S₈ (space group Fddd).", "Magnetism: no moments. No lower state came from starting with parallel spins.", "Band gap (optB88-vdW): none, so it is a metal. The density of states at the Fermi level, averaged over about 0.1 eV, is 1.03 per eV per atom."]}, "run_times": {"this_calculation": ["VASP, optB88-vdW single point, 4 runs (14 atoms): from 66 s (5×5×5 k-mesh, light settings) to 1.9 min (6×6×6 k-mesh) on 16 vCPUs, summing to 6.2 min.", "The learned potential PET-OMat, finite-difference Hessian to precondition DFT's relaxation (14 atoms): 11 s on 4 vCPUs (AMD EPYC).", "VASP, optB88-vdW relaxation (14 atoms, 4×4×4 k-mesh, 4 steps): 3.2 min on 16 vCPUs (Intel Xeon).", "VASP, optB88-vdW single point with band energies (14 atoms, 6×6×6 k-mesh, bands at 32 k-points): 4.0 min on 16 vCPUs (AMD EPYC).", "Together these used 3.6 vCPU-hours."]}}